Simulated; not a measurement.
{"formula": "TiTcFeSb", "space_group": "F-43m", "property": "Bader charges", "method": {"name": "r²SCAN, with Bader's analysis of the density", "program": "our DFT code", "known_error": "In our tests on over 100 crystals, our DFT code's and VASP's mean charges of an element differed by 0.01 e in the median, and by about 0.3 e at most, in perchlorates, where our DFT code's match a calculation with all the electrons."}, "notes": ["A Bader charge is not an oxidation state: in a salt it's usually smaller, and in an alloy it also counts how the atoms share the space.", "Our own script averages the atoms' charges, and gives any maximum of the density on a bond between two like atoms of a non-metal or metalloid to those atoms.", "The values leave out spin–orbit coupling.", "The remaining notes are on the crystal's structure and ground state.", "r²SCAN puts the magnetic metals Cr, Fe and Co too low in energy beside many of their compounds, so one that has been made can seem unstable, most of all where that element is among its competing phases."], "caution": "The crystal's structure or ground state is in some doubt; see the notes after the results.", "structure": {"cell": {"a": 6.152}, "sites": [["Ti", "4a", 0, 0, 0], ["Tc", "4c", 0.25, 0.25, 0.25], ["Fe", "4d", 0.75, 0.75, 0.75], ["Sb", "4b", 0.5, 0.5, 0.5]], "relaxed_in": "r²SCAN", "starting_structure": "a calculated one from the Open Quantum Materials Database"}, "values": {"mean_charges_e": {"Ti": 1.34, "Tc": -0.84, "Fe": -0.36, "Sb": -0.13}, "mean_basin_volumes_Å3": {"Ti": 9.5, "Tc": 17.6, "Fe": 13.2, "Sb": 17.9}}, "ground_state": {"method": "r²SCAN", "program": "our DFT code", "energy_above_hull_meV_per_atom": 109, "magnetic_order": "none"}, "notes_on_the_results": {"notes": ["The remaining notes are on the crystal's structure and ground state.", "In r²SCAN, a gap as narrow as this crystal's is often half the real one, or less."]}, "run_times": {"this_property": ["Our DFT code, r²SCAN single point with Bader charges (4 atoms, 9×9×9 k-mesh): 14 s on 4 vCPUs (Intel Xeon)."]}}